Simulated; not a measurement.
{"formula": "K2Pt(CN)6", "space_group": "P-31m", "property": "infrared spectrum", "method": {"name": "r²SCAN, from the harmonic vibrations at Γ and the Born charges", "program": "dft", "known_error": "In our tests of r²SCAN on 200 measured infrared and Raman lines of 41 crystals, half of the frequencies were within 1.6% and nine in ten within 7%, soft ones worst, but no intensity was compared with a measurement."}, "notes": ["By symmetry, the optical modes are 4A1g + 7Eg, seen in Raman spectra alone; 5A2u + 7Eu, seen in infrared spectra alone; and 2A1u + 3A2g, seen in neither.", "Only a few kinds of bond are examined in naming a mode's motion, so it may also stretch others.", "The lines are at their harmonic, transverse frequencies. Stability away from Γ wasn't calculated. Intensities are areas, averaged over directions and for a mole of the formula as it's written. A relative one has the largest as 100, and is null where symmetry forbids the line. Brackets give the direction of the field that is absorbed. Only the main shares of the kinetic energy are given.", "The values leave out spin–orbit coupling.", "The remaining notes are on the crystal's structure and ground state.", "The gap in r²SCAN is typically 20 to 30% too narrow, by our tests."], "caution": "Some of these results are doubtful; see the notes after them.", "structure": {"cell": {"a": 7.427, "c": 6.701}, "sites": [["K", "2c", "1/3", "2/3", 0], ["Pt", "1b", 0, 0, 0.5], ["C", "6k", 0.2204, 0, 0.3256], ["N", "6k", 0.3457, 0, 0.2233]], "relaxed_in": "r²SCAN", "starting_structure": "a measured one from the Crystallography Open Database"}, "values": {"infrared_active_lines": 12, "strongest_line_cm-1": 2245, "its_intensity_km_per_mol": 211, "total_intensity_km_per_mol": 1057, "highest_polar_longitudinal_frequency_cm-1": 2247, "lines": [{"frequency_cm-1": 38, "symmetry": "A2g", "relative_intensity": null, "raman_active": false, "kinetic_energy": "K 58%, N 31%"}, {"frequency_cm-1": 54, "symmetry": "Eg", "relative_intensity": null, "raman_active": true, "kinetic_energy": "N 68%, C 25%", "motion": "shifts CN groups"}, {"frequency_cm-1": 95, "symmetry": "Eu (⊥ c)", "relative_intensity": 25, "raman_active": false, "kinetic_energy": "K 52%, N 26%, Pt 17%"}, {"frequency_cm-1": 104, "symmetry": "A2u (∥ c)", "relative_intensity": 0, "raman_active": false, "kinetic_energy": "N 42%, Pt 28%, K 26%"}, {"frequency_cm-1": 118, "symmetry": "Eu (⊥ c)", "relative_intensity": 2, "raman_active": false, "kinetic_energy": "N 78%", "motion": "shifts CN groups"}, {"frequency_cm-1": 123, "symmetry": "A1g", "relative_intensity": null, "raman_active": true, "kinetic_energy": "N 89%", "motion": "shifts CN groups"}, {"frequency_cm-1": 124, "symmetry": "Eg", "relative_intensity": null, "raman_active": true, "kinetic_energy": "K 66%, N 29%"}, {"frequency_cm-1": 131, "symmetry": "A2u (∥ c)", "relative_intensity": 54, "raman_active": false, "kinetic_energy": "K 55%, N 40%"}, {"frequency_cm-1": 147, "symmetry": "A2g", "relative_intensity": null, "raman_active": false, "kinetic_energy": "K 42%, N 36%, C 22%", "motion": "shifts CN groups"}, {"frequency_cm-1": 159, "symmetry": "Eg", "relative_intensity": null, "raman_active": true, "kinetic_energy": "N 62%, K 27%", "motion": "shifts CN groups"}, {"frequency_cm-1": 176, "symmetry": "Eu (⊥ c)", "relative_intensity": 88, "raman_active": false, "kinetic_energy": "N 65%, K 27%", "motion": "shifts CN groups"}, {"frequency_cm-1": 178, "symmetry": "A1u", "relative_intensity": null, "raman_active": false, "kinetic_energy": "N 87%", "motion": "shifts CN groups"}, {"frequency_cm-1": 316, "symmetry": "Eg", "relative_intensity": null, "raman_active": true, "kinetic_energy": "C 71%, N 29%", "motion": "turns CN groups"}, {"frequency_cm-1": 322, "symmetry": "A2g", "relative_intensity": null, "raman_active": false, "kinetic_energy": "C 67%, N 33%", "motion": "turns CN groups"}, {"frequency_cm-1": 410, "symmetry": "Eu (⊥ c)", "relative_intensity": 77, "raman_active": false, "kinetic_energy": "N 47%, C 40%", "motion": "shifts CN groups"}, {"frequency_cm-1": 412, "symmetry": "A2u (∥ c)", "relative_intensity": 45, "raman_active": false, "kinetic_energy": "N 46%, C 39%", "motion": "shifts CN groups"}, {"frequency_cm-1": 436, "symmetry": "A1g", "relative_intensity": null, "raman_active": true, "kinetic_energy": "C 88%", "motion": "turns CN groups"}, {"frequency_cm-1": 438, "symmetry": "Eg", "relative_intensity": null, "raman_active": true, "kinetic_energy": "C 88%", "motion": "turns CN groups"}, {"frequency_cm-1": 458, "symmetry": "Eu (⊥ c)", "relative_intensity": 0, "raman_active": false, "kinetic_energy": "C 89%", "motion": "turns CN groups"}, {"frequency_cm-1": 462, "symmetry": "Eg", "relative_intensity": null, "raman_active": true, "kinetic_energy": "N 57%, C 42%", "motion": "shifts CN groups"}, {"frequency_cm-1": 462, "symmetry": "A1u", "relative_intensity": null, "raman_active": false, "kinetic_energy": "C 87%", "motion": "turns CN groups"}, {"frequency_cm-1": 477, "symmetry": "A1g", "relative_intensity": null, "raman_active": true, "kinetic_energy": "N 58%, C 42%", "motion": "shifts CN groups"}, {"frequency_cm-1": 498, "symmetry": "A2u (∥ c)", "relative_intensity": 15, "raman_active": false, "kinetic_energy": "C 80%", "motion": "turns CN groups"}, {"frequency_cm-1": 502, "symmetry": "Eu (⊥ c)", "relative_intensity": 31, "raman_active": false, "kinetic_energy": "C 79%", "motion": "turns CN groups"}, {"frequency_cm-1": 2245, "symmetry": "A2u (∥ c)", "relative_intensity": 62, "raman_active": false, "kinetic_energy": "C 57%, N 43%", "motion": "stretches C–N"}, {"frequency_cm-1": 2245, "symmetry": "Eu (⊥ c)", "relative_intensity": 100, "raman_active": false, "kinetic_energy": "C 57%, N 43%", "motion": "stretches C–N"}, {"frequency_cm-1": 2256, "symmetry": "Eg", "relative_intensity": null, "raman_active": true, "kinetic_energy": "C 58%, N 42%", "motion": "stretches C–N"}, {"frequency_cm-1": 2279, "symmetry": "A1g", "relative_intensity": null, "raman_active": true, "kinetic_energy": "C 59%, N 41%", "motion": "stretches C–N"}]}, "ground_state": {"method": "r²SCAN", "program": "dft", "energy_above_hull_meV_per_atom": 193, "magnetic_order": "none"}, "notes_on_the_results": {"notes": ["The second strongest line, at 176 cm⁻¹, is 88% as strong as the strongest, so a small error could make them change places.", "The Born charges, as means over directions and each element's atoms, are 1.26 for K, 0.20 for Pt, 0.26 for C and −0.71 for N. A line's dipole needn't follow from the mean Born charges, since their principal values run from −1.09 to −0.48 for N."]}, "run_times": {"this_property": ["r²SCAN DFPT Γ-point phonons, permittivity and Born charges with their ground state (15 atoms, 36 k-points, further k-points of its own for the field's response): 38 s on 16 vCPUs (Intel Xeon)."]}}